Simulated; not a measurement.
{"formula": "Na2SiP2", "space_group": "Ibam", "property": "band gap under pressure", "method": {"name": "r²SCAN, from cells of slightly less and more volume with the shape and atoms relaxed, at 0 K", "program": "dft", "known_error": "In our tests of r²SCAN on nine mostly stiff crystals without moments, the gap's dE/d ln V was on average 1.0 eV from the measured one and its dE/dP 7 meV per GPa, though a soft crystal's error per GPa can be many times that."}, "notes": ["The remaining notes are on the crystal's structure and ground state.", "The gap in r²SCAN is typically 20 to 30% too narrow, by our tests."], "caution": "Some of these results are doubtful; see the notes after them.", "structure": {"cell": {"a": 6.349, "b": 11.446, "c": 5.985}, "sites": [["Na", "8j", 0.1499, 0.3564, 0], ["Si", "4a", 0, 0, 0.25], ["P", "8j", 0.1878, 0.1049, 0]], "relaxed_in": "r²SCAN", "starting_structure": "a calculated one, made by putting other elements into a structure from the Materials Project or the Crystallography Open Database and relaxing it with the learned potential PET-OMat"}, "values": {"gap_slope_with_pressure_meV_per_GPa": 1.1, "gap_slope_with_log_volume_eV": -0.04, "least_direct_gap_slope_with_log_volume_eV": 0.44, "hydrostatic_bulk_modulus_GPa": 34.4}, "ground_state": {"method": "r²SCAN", "program": "dft", "energy_above_hull_meV_per_atom": 0, "band_gap_eV": 1.16, "magnetic_order": "none"}, "notes_on_the_results": {"notes": ["With 2% less and more volume (steps of 0.02 in ln V), and the shape and atoms relaxed, the pressure changes by +0.72 and −0.65 GPa, which is a bulk modulus of 34.4 GPa. Each 1% of volume changes a by 0.51%, b by 0.19% and c by 0.29%.", "The r²SCAN gap changes by +1 meV when squeezed and by −1 meV when stretched, so dE/d ln V is −0.04 eV and dE/dP is 1.1 meV per GPa.", "The least direct gap changes by −9 meV when squeezed and by +9 meV when stretched, so its dE/d ln V is 0.44 eV and its dE/dP is −12.9 meV per GPa.", "A slope of under 1 eV in the volume is within the method's error, so even its sign is unsure."]}, "run_times": {"this_property": ["r²SCAN relaxation in a fixed cell, 8 runs (10 atoms, 200 k-points): from 5 s (1 step) to 13 s (3 steps) on 16 vCPUs (Intel Xeon), summing to 73 s.", "r²SCAN single point with band energies, 3 runs (10 atoms, 48 k-points, bands at 39 k-points): 11 s each on 4 vCPUs (Intel Xeon), summing to 33 s.", "Together these used 22 vCPU-minutes."]}}